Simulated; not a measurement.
{"formula": "NdAlH6", "space_group": "R-3m", "property": "refractive index and optical absorption", "method": {"name": "r²SCAN by independent particles, moved to HSE06's gap, without excitons, local fields, phonons or spin–orbit coupling", "program": "our DFT code"}, "notes": ["The 4f electrons of Nd are held in the core, so every transition from or to them is missing, and the real crystal can absorb light below these onsets.", "The onsets share the error of HSE06's gap. In our tests on six semiconductors with 4f electrons in the core, HSE06's gap was narrower than the measured one, mostly an edge of absorption, by 0.35 eV on average and by up to 0.6.", "Coordinates of k are in the reciprocal axes of the conventional cell.", "The remaining notes are on the crystal's structure and ground state.", "Nd is calculated as trivalent, with its 4f electrons held in the core, so their moment and levels are left out. Its PAW file is pslibrary's, regenerated with an added f projector that was set by agreement with VASP.", "The gap in r²SCAN is usually too narrow, but the 4f levels that are left out, above all Pr's and Tb's, can really lie inside a wide gap, and make the real one narrower still."], "structure": {"cell": {"a": 6.426, "c": 6.185}, "sites": [["Nd", "3a", 0, 0, 0], ["Al", "3b", 0, 0, 0.5], ["H", "18h", 0.1192, 0.8808, 0.6762]], "relaxed_in": "r²SCAN", "starting_structure": "a calculated one from the Materials Project"}, "values": {"refractive_index_at_long_wavelengths": 2.34, "electronic_permittivity": 5.48, "refractive_index_at_589_nm": 2.47, "refractive_index_at_589_nm_by_polarisation": {"across c": 2.46, "along c": 2.48}, "birefringence_at_long_wavelengths": 0.026, "birefringence_at_589_nm": 0.021, "abbe_number": 14, "onset_of_direct_absorption_at_1_per_μm_eV": 3.78, "onset_above_band_gap_eV": 0.77, "onset_of_direct_absorption_at_10_per_μm_eV": 4.05, "direct_absorption_at_589_nm_per_μm": 0, "efficiency_of_an_ideal_solar_cell_0.5_μm_thick_by_direct_absorption_percent": 0.2}, "ground_state": {"method": "r²SCAN", "program": "our DFT code", "energy_above_hull_meV_per_atom": 0, "magnetic_order_without_4f_moments": "none"}, "notes_on_the_results": {"notes": ["Every transition is moved up by 0.54 eV, which makes the least direct gap 3.78 eV, as in HSE06. The band gap in HSE06 is 3.00 eV, and without phonons nothing is absorbed between the two.", "The transition across r²SCAN's least direct gap, at a point near k = (0.37, 0.37, 0), is weak: its Kane energy 2|p|²/m is 0.85 eV, as a mean over polarisations (1.2 across c and 0.19 along c). The first transition at that point whose mean Kane energy is 1 eV or more lies 1.16 eV higher.", "Some polarisation reaches 1 per μm at 3.78 eV, and at 3.91 eV all of them do, a spread of 0.13 eV. By axis, it is first reached at 3.78 eV across c and 3.91 eV along c.", "Up to 11 eV, the mean ε₂, smoothed, has peaks of 11 at 4.8 eV, 7.5 at 6.2 eV and 5.6 at 7.9 eV.", "Sunlight (AM1.5G) offers 1.8 mA/cm² above the band gap of 3.00 eV, of which a film 500 nm thick on a mirror, with no reflection at its front, absorbs 0.1 by direct transitions. With only the radiative loss of a perfect absorber with that gap, a film's efficiency would be 0.2%. With so indirect a gap a real film also absorbs with a phonon's help, as silicon does, and could be far more efficient."], "on_the_method": {"known_error": "We have no test with 4f electrons held in the core, and in our tests on 54 other crystals with direct gaps over 1.2 eV, it missed the refractive index measured below the gap by 3% on average."}}, "run_times": {"this_property": ["Our DFT code, HSE06 single point with band energies (8 atoms, 128 k-points, bands at 3 k-points): 16 s on 16 vCPUs (AMD EPYC).", "Our DFT code, r²SCAN single point with independent-particle optics, 2 runs (8 atoms, 250 k-points): 4 s (1 k-point for the optics, 17 empty bands) and 25 s (25 empty bands) on 4 vCPUs (AMD EPYC).", "Together these used 6.2 vCPU-minutes."]}}